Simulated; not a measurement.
{"formula": "AgZnNiF6", "space_group": "C2/c", "property": "dielectric response", "method": {"name": "r²SCAN+U (U = 2.4 eV on Ni) finite displacements for the vibrations and the Born charges, by forces and Berry phases, and HSE06 perturbation theory for the electronic permittivity, at 0 K, in its magnetic order", "program": "dft", "known_error": "In our tests of this method on magnetic insulators in which HSE06 gave a value, most of them with a U, the electronic permittivity was typically 5% from the measured one (12 crystals, whose mean errors reached 10%), and the static one typically 7% (15, many measured at room temperature, whose mean errors reached 21%), but no tested crystal had a moment on a 4d or 5d metal."}, "notes": ["Perturbation theory here doesn't take r²SCAN with spin, so the electronic permittivity is HSE06's, on the same structure.", "The indices and the reflectance, at normal incidence, hold well below the gap and above the vibrations, and the polarisability is by Clausius and Mossotti's relation. A single permittivity is a mean over directions, and the single index and the reflectance follow from the mean electronic permittivity. The principal indices are listed lowest first, and the birefringence is their spread.", "Tensors have x along a and y in the plane of a and b, and a Born tensor is that of the atom at its site's listed position, with a row for each direction of the field. An element's sites are numbered in the structure's order.", "The listed frequencies are harmonic, at Γ and transverse, with each degenerate set given once. Stability away from Γ wasn't calculated.", "The remaining notes are on the crystal's structure and ground state.", "r²SCAN+U can choose the wrong magnetic order, or give one to a crystal that really has none."], "caution": "Some of these results are doubtful; see the notes after them.", "values": {"static_permittivity": 6.47, "electronic_permittivity": 2.89, "ionic_permittivity": 3.58, "refractive_index": 1.7, "principal_refractive_indices": [1.63, 1.718, 1.752], "birefringence": 0.122, "reflectance_below_the_gap": 0.067, "electronic_polarisability_Å3_per_formula_unit": 10.4, "static_permittivity_tensor": [[6.23, 0, 0.74], [0, 6.49, 0], [0.74, 0, 6.69]], "electronic_permittivity_tensor": [[3.06, 0, 0.03], [0, 2.66, 0], [0.03, 0, 2.96]], "born_charges_e": [{"site": "Ag", "mean": 2.27, "tensor": [[2.41, -0.6, 0.07], [-0.4, 1.96, -0.18], [0.21, 0.4, 2.44]]}, {"site": "Zn", "mean": 2.37, "tensor": [[2.37, 0, 0], [0, 2.54, 0], [0.24, 0, 2.2]]}, {"site": "Ni", "mean": 2.16, "tensor": [[2.41, 0, 0.11], [0, 2.09, 0], [0.02, 0, 1.98]]}, {"site": "F1", "mean": -1.14, "tensor": [[-1.34, -0.12, -0.65], [-0.13, -0.93, -0.22], [-0.69, -0.13, -1.14]]}, {"site": "F2", "mean": -1.1, "tensor": [[-1.04, -0.31, 0.45], [-0.01, -1.1, 0.31], [0.37, 0.66, -1.15]]}, {"site": "F3", "mean": -1.16, "tensor": [[-1.21, 0.13, 0.11], [0.18, -1.27, 0.45], [0.1, 0.28, -1.01]]}], "infrared_active_frequencies_cm-1": [94, 104, 117, 125, 130, 138, 148, 170, 175, 197, 201, 216, 231, 238, 246, 275, 289, 317, 331, 364, 380, 402, 407, 411, 440, 455, 476], "permittivity_that_each_adds": [0.13, 0.01, 0.48, 0.14, 0.02, 0.08, 0.0, 0.03, 0.19, 0.38, 0.18, 0.0, 0.02, 0.04, 0.04, 0.05, 0.09, 0.13, 0.09, 0.23, 0.32, 0.46, 0.04, 0.41, 0.0, 0.0, 0.0], "other_optical_frequencies_cm-1": [74, 81, 106, 121, 142, 154, 193, 206, 221, 223, 239, 241, 253, 270, 302, 319, 323, 330, 387, 399, 419, 437, 454, 461], "highest_polar_longitudinal_frequency_cm-1": 513}, "structure": {"cell": {"a": 5.152, "b": 9.213, "c": 9.528, "beta": 91.56}, "sites": [["Ag", "4a", 0, 0, 0], ["Zn", "4e", 0, 0.3167, 0.25], ["Ni", "4e", 0, 0.6482, 0.25], ["F", "8f", 0.1596, 0.4864, 0.363], ["F", "8f", 0.1832, 0.1534, 0.3682], ["F", "8f", 0.1872, 0.2013, 0.8585]], "relaxed_in": "r²SCAN+U (U = 2.4 eV on Ni)", "starting_structure": "a calculated one from the Alexandria database"}, "ground_state": {"method": "r²SCAN+U", "program": "dft", "energy_above_hull_meV_per_atom": 32, "magnetic_order": "ferrimagnetic", "kind_of_order_is_decided_in_this_method": false}, "notes_on_the_results": {"notes": ["Of the 3.58 that the ions add to the mean permittivity, 0.48 comes from the vibration at 117 cm⁻¹ (kinetic energy 44% F, 24% Zn, 16% Ag and 16% Ni), 0.46 from that at 402 cm⁻¹ (70% F and 21% Ni) and 0.41 from that at 411 cm⁻¹ (75% F, 13% Ni and 11% Zn). The lowest vibration that adds 0.1 or more is at 94 cm⁻¹ (79% Ag and 19% F), and adds 0.13. The polar vibrations' mean frequency, weighted by what each adds and taken over inverse squares, is 187 cm⁻¹.", "The lowest optical vibration's kinetic energy is 48% F, 31% Zn and 21% Ni, and the highest one's 92% F.", "Where the gap without exact exchange is narrow or closed, as it is here, HSE06's electronic permittivity can be far off.", "The structure's symmetry forbids piezoelectricity.", "For comparison, the crystal was relaxed again and calculated wholly in PBEsol, with a U of 5 eV on Ag and 6.2 eV on Ni. Its volume there is 0.4% larger. Its gap on the k-mesh is then 0.96 eV. That gives a mean electronic permittivity of 3.80 and a static one of 7.51, with the lowest vibration at 73 cm⁻¹. That relaxation, and any run in PBEsol with phonons or Berry phases, count in this record's times, but not in its values.", "The remaining notes are on the crystal's structure and ground state.", "The crystal's relaxation began in space group P-31c with 18 atoms in the primitive cell, and didn't keep that symmetry.", "The magnetic order is undecided, since the lowest states are too close to rank with confidence.", "The gap depends on the order: in r²SCAN+U and on the same k-points, another state, with opposed spins and no net moment, has a gap that is 0.15 eV wider.", "The crystal has moments on Ag, which has no U, and in our tests on such compounds the gap in r²SCAN+U was typically a third of HSE06's."]}, "run_times": {"this_property": ["r²SCAN+U finite-difference Γ-point phonons with their ground state (18 atoms, 160 k-points, spin-polarised): 9.4 min on 16 vCPUs (AMD EPYC).", "r²SCAN+U single point with Berry-phase polarisation, 28 runs (18 atoms, 196 k-points, spin-polarised): 19 to 53 s each on 16 vCPUs (AMD EPYC), summing to 21 min.", "HSE06 single point (18 atoms, 40 k-points, spin-polarised): 46 s on 16 vCPUs (AMD EPYC).", "HSE06 DFPT permittivity and Born charges with their ground state (18 atoms, 40 k-points, spin-polarised): 8.2 h on 32 vCPUs (AMD EPYC).", "PBEsol+U single point, 2 runs (36 atoms, 24 k-points, spin-polarised): 27 to 34 s each on 4 vCPUs (AMD EPYC).", "PBEsol+U single point, 3 runs (spin-polarised): from 13 s (18 atoms, 160 k-points) to 44 s (36 atoms, 96 k-points) on 16 vCPUs (AMD EPYC), summing to 88 s.", "PBEsol+U search for the lowest filling of the orbitals (36 atoms, 6 k-points, spin-polarised, light settings): 36 s on 4 vCPUs (AMD EPYC).", "PBEsol+U relaxation (36 atoms, 54 k-points, spin-polarised, 6 steps): 51 s on 16 vCPUs (AMD EPYC).", "PBEsol+U single point with band energies, 3 runs (18 atoms, 160 k-points, spin-polarised): from 17 s (bands at 30 k-points) to 34 s (bands at 181 k-points) on 16 vCPUs (AMD EPYC), summing to 73 s.", "PBEsol+U DFPT Γ-point phonons, permittivity and Born charges with their ground state (18 atoms, 96 k-points, further k-points of its own for the field's response, spin-polarised): 2.2 min on 16 vCPUs (AMD EPYC).", "Together these used 272 vCPU-hours."]}}